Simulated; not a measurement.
{"formula": "TlTaS3", "space_group": "Pnma", "property": "the gap, split-off energies, and Rashba and valley splittings of an insulator", "method": {"name": "a study of the band edges with spin–orbit coupling, starting from the crystal as relaxed in r²SCAN", "program": "dft", "settings": {"functional": "r2SCAN"}, "run_in": "r²SCAN with spin–orbit coupling", "as_run": ["The DFT code calculated the crystal again in r²SCAN with spin–orbit coupling, self-consistently and with no atom moved."], "in_general": "The DFT code finds the band edges self-consistently with spin–orbit coupling, on the ground state's structure. A Rashba or other linear coefficient is half the slope at which the spins' branches part, from where time reversal joins them. In r²SCAN, split-off energies lie typically 5% under the measurements in Carrier and Wei (arXiv:cond-mat/0403409). One giant Rashba splitting matches Sakano's photoemission (arXiv:1205.3005). The gaps are too narrow. The DFT code gives the levels and spins. Our own scripts take their differences and slopes, and take the crystal field out of a split-off energy by Hopfield's model."}, "notes": ["The DFT code calculated the crystal again in r²SCAN with spin–orbit coupling, self-consistently and with no atom moved.", "The crystal has an inversion, which with time reversal keeps every level twofold, so no band's spins are split."], "structure": {"cell": {"a": 9.34, "b": 3.519, "c": 14.456}, "sites": [["Tl", "4c", 0.0253, 0.25, 0.1726], ["Ta", "4c", 0.3389, 0.25, 0.9305], ["S", "4c", 0.2461, 0.25, 0.7875], ["S", "4c", 0.3082, 0.25, 0.5], ["S", "4c", 0.479, 0.25, 0.0982]], "relaxed_in": "r²SCAN", "starting_structure": "a measured one from the Crystallography Open Database"}, "values": {"band_gap_with_spin–orbit_coupling_in_r²SCAN_in_eV": 0.73, "split-off_energy_of_the_valence_edge_in_r²SCAN_in_eV": null, "spin_splitting_at_the_valence_edge_in_r²SCAN_in_meV": 0, "linear_coefficient_of_the_valence_edge's_spin_splitting_in_r²SCAN_in_eV_Å": 0, "share_of_Rashba's_pattern_in_the_valence_edge's_spins_in_r²SCAN_in_%": 0, "share_of_the_valence_edge's_spins_on_one_axis_in_r²SCAN_in_%": null, "overall_share_of_the_valence_edge's_spins_on_one_axis_in_r²SCAN_in_%": null, "split-off_energy_of_the_conduction_edge_in_r²SCAN_in_eV": null, "spin_splitting_at_the_conduction_edge_in_r²SCAN_in_meV": 0, "linear_coefficient_of_the_conduction_edge's_spin_splitting_in_r²SCAN_in_eV_Å": 0, "share_of_Rashba's_pattern_in_the_conduction_edge's_spins_in_r²SCAN_in_%": 0, "share_of_the_conduction_edge's_spins_on_one_axis_in_r²SCAN_in_%": null, "overall_share_of_the_conduction_edge's_spins_on_one_axis_in_r²SCAN_in_%": null, "valley_splitting_of_the_valence_edge_in_r²SCAN_in_meV": 0}, "notes_on_the_results": {"notes": ["Band gap with the coupling: 0.73 eV, indirect, from a point near k = (0.08, 0, 0) to a point near k = (0.25, 0, 0), against 0.72 eV without it. At the valence edge's k-point the direct gap is only 23 meV wider. Here k is in the reciprocal axes of the conventional cell.", "Without the coupling, neither edge is a threefold level that lies clear of the other bands, so no split-off energy is given."]}, "run_times": {"this_calculation": ["r²SCAN+SOC single point with band energies (20 atoms, 32 k-points, with a search for the band edges over many further k-points): 35 s on 16 vCPUs (AMD EPYC)."]}}